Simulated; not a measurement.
{"formula": "Mg5Rh6Sb", "space_group": "Immm", "property": "Bader charges", "method": {"name": "r²SCAN, with Bader's analysis of the density", "program": "our DFT code", "known_error": "In our tests on over 100 crystals, our DFT code's and VASP's mean charges of an element differed by 0.01 e in the median, and by about 0.3 e at most, in perchlorates, where our DFT code's match a calculation with all the electrons."}, "notes": ["Sites are numbered by element in the order of the structure's list, and are given only where an element's atoms differ by 0.05 e or more.", "A Bader charge is not an oxidation state: in a salt it's usually smaller, and in an alloy it also counts how the atoms share the space.", "Our own script averages the atoms' charges, and gives any maximum of the density on a bond between two like atoms of a non-metal or metalloid to those atoms.", "Electrons between the atoms, as in an electride, count as an atom's unless the density has a maximum there.", "The values leave out spin–orbit coupling."], "structure": {"cell": {"a": 4.395, "b": 6.212, "c": 13.162}, "sites": [["Mg", "2a", 0, 0, 0], ["Mg", "4i", 0, 0, 0.3278], ["Mg", "4j", 0.5, 0, 0.1664], ["Rh", "4h", 0, 0.2444, 0.5], ["Rh", "8l", 0, 0.253, 0.1642], ["Sb", "2d", 0.5, 0, 0.5]], "relaxed_in": "r²SCAN", "starting_structure": "a calculated one from the Alexandria database"}, "values": {"mean_charges_e": {"Mg": 1.59, "Rh": -1.4, "Sb": 0.41}, "charges_of_unlike_sites_e": {"Rh1": -1.24, "Rh2": -1.47}, "mean_basin_volumes_Å3": {"Mg": 5.1, "Rh": 22.8, "Sb": 16.9}}, "ground_state": {"method": "r²SCAN", "program": "our DFT code", "energy_above_hull_meV_per_atom": 0, "magnetic_order": "none"}, "run_times": {"this_property": ["Our DFT code, r²SCAN single point with Bader charges (12 atoms, 480 k-points): 36 s on 4 vCPUs (AMD EPYC)."]}}